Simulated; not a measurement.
{"material": "amorphous As₃₃Ge₃₂Se₃₅", "nominal_atomic_percent": {"As": 33.0, "Ge": 32.0, "Se": 35.0}, "how_its_cells_were_made": "A learned potential (a NEP) cooled 6 melts of about 100 atoms (starting temperature 1200 K) at 0.7 K/ps, under 0.3 GPa, and another, PET-MAD, annealed them. VASP, in r²SCAN+rVV10 without spin, then relaxed each glass's atoms and volume at 0 K. The melts were cooled under a load, which was chosen to bring six trial glasses near their measured densities. So fast a quench leaves more disorder than a real glass has, and the composition may really crystallise or unmix.", "cell": "Number 3 of 6. One cell's values scatter about the glass's.", "atoms_in_the_cell": {"As": 32, "Ge": 31, "Se": 34}, "structure": {"method": "A learned potential's quench, last relaxed in r²SCAN+rVV10 by our DFT code.", "cubic_cell_side_angstrom": 13.807, "positions_angstrom": {"As": [[8.18, 9.86, 11.34], [11.6, 8.08, 1.61], [12.98, 12.8, 12.7], [12.09, 6.99, 7.74], [2.56, 2.38, 0.23], [0.89, 13.57, 11.03], [2.2, 7.69, 7.24], [6.18, 11.54, 0.63], [0.19, 8.25, 1.02], [0.92, 9.65, 6.37], [5.35, 0.0, 1.01], [12.19, 9.91, 3.26], [12.87, 2.67, 2.18], [10.95, 1.48, 1.22], [8.47, 9.34, 13.73], [0.76, 7.24, 3.27], [12.46, 9.4, 7.31], [2.26, 5.52, 12.06], [0.13, 12.59, 1.17], [10.94, 9.33, 5.29], [1.85, 5.21, 2.25], [10.27, 11.17, 2.29], [12.58, 5.79, 3.58], [12.24, 1.35, 12.9], [8.93, 5.16, 8.36], [6.56, 2.94, 6.28], [11.08, 7.53, 12.05], [1.54, 3.11, 11.86], [10.24, 8.91, 10.23], [0.55, 5.99, 7.91], [10.82, 10.04, 0.17], [3.08, 12.53, 11.54]], "Ge": [[8.44, 12.27, 11.02], [0.91, 1.06, 1.56], [3.89, 13.24, 2.87], [9.25, 0.06, 4.5], [4.03, 10.24, 0.65], [8.59, 7.34, 9.28], [6.07, 10.04, 9.14], [3.86, 0.57, 12.97], [8.82, 7.08, 12.82], [11.7, 13.11, 2.04], [4.28, 3.4, 7.3], [6.02, 11.12, 3.14], [12.12, 5.47, 11.21], [6.69, 13.6, 7.4], [9.67, 3.96, 3.19], [0.79, 4.73, 5.53], [10.17, 0.96, 11.69], [0.53, 6.28, 10.49], [13.46, 11.79, 9.49], [7.34, 3.84, 9.92], [0.69, 5.96, 0.13], [11.34, 6.9, 5.33], [11.27, 3.82, 9.52], [3.55, 2.8, 10.37], [12.3, 1.92, 4.44], [11.93, 1.24, 7.79], [3.99, 6.14, 1.4], [6.58, 8.91, 6.17], [6.83, 4.88, 1.51], [7.48, 5.28, 6.46], [2.34, 9.02, 9.32]], "Se": [[5.74, 13.1, 4.42], [11.88, 13.31, 4.45], [3.62, 8.0, 13.74], [12.97, 2.08, 9.85], [5.37, 1.85, 11.59], [7.43, 9.46, 3.96], [8.49, 13.66, 12.99], [4.23, 4.83, 9.25], [10.11, 2.52, 5.24], [9.02, 6.05, 4.65], [4.9, 10.37, 6.89], [4.25, 9.16, 10.6], [5.62, 6.77, 6.4], [2.15, 0.76, 3.66], [5.8, 6.56, 2.84], [3.2, 1.52, 8.36], [8.95, 5.3, 0.54], [8.85, 12.69, 6.58], [12.49, 4.73, 13.49], [0.44, 8.65, 10.71], [1.82, 11.11, 8.22], [2.22, 11.07, 13.2], [3.26, 4.19, 5.36], [5.09, 4.58, 13.75], [6.38, 12.61, 9.78], [13.23, 13.03, 7.41], [9.49, 3.21, 11.28], [7.88, 2.04, 8.1], [10.26, 13.28, 9.84], [7.11, 6.76, 11.16], [8.58, 8.99, 7.47], [7.39, 3.04, 2.85], [3.54, 10.71, 3.06], [0.1, 2.38, 6.1]]}}, "density": {"method": "The volume that VASP's r²SCAN+rVV10 gave after the learned potential's quench.", "known_error": "It was about 4% under the measured density in 32 chalcogenide glasses and films.", "g_per_cm3": 4.63}, "thermal_conductivity": {"method": "Calculated by the harmonic theory of Allen and Feldman, in r²SCAN+rVV10 without spin, by our plane-wave PAW DFT code. That relaxed the cell's atoms again at its volume, to 0.003 eV/Å, and found its force constants by perturbation theory, at 300 eV and Γ. They were interpolated to 4×4×4 wavevectors. The long-ranged forces of the Born charges are left out in this cell, where the filled and empty levels at that k-point, which may be a defect's, lie within 0.5 eV, and the levels there are smeared by 0.05 eV. A mode's diffusivity sums its couplings to the others by the heat flux, and we gave that sum's delta function a Gaussian's standard deviation of 0.46 meV, which is four spacings of the lower half of the modes. The modes have Bose–Einstein statistics, and the structure is frozen at every temperature. Anharmonicity, the long free paths of sound waves, any electrons' heat and a film's interfaces are left out.", "known_error": "It usually reads low, and it failed its check on changes. For about 35 chalcogenide glasses and films at room temperature, it gave a median of about 0.75 of the measured value, and 0.6 to 1.15 for eight in ten. Most bulk selenides read about 0.7, as did Ge₂Sb₂Te₅, the best-measured film, while one laboratory's films and two Te-rich glasses mostly read high. It followed the changes among bulk Ge–Ga–Se glasses, but among like tellurides it did worse than assuming none. Other temperatures are unchecked, and many such glasses soften or crystallise below 600 K.", "at_300_k_w_per_m_k": 0.18, "along_x_y_and_z_at_300_k_w_per_m_k": [0.163, 0.183, 0.195], "by_temperature_w_per_m_k": {"100 K": 0.161, "150 K": 0.172, "200 K": 0.177, "250 K": 0.179, "300 K": 0.18, "400 K": 0.181, "500 K": 0.182, "600 K": 0.182}}, "run_times": ["r²SCAN+rVV10 relaxation, perturbation theory and Allen–Feldman sums in our DFT code (97 atoms): 834 s on 16 vCPUs (AMD EPYC)."]}